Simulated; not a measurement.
{"series": "Capture at the levels of As_Si–C_Si in silicon", "what_changes": "the charge", "about": "These values are gathered from the members' own records, and the series may have further members that aren't given here. A pair of members is compared in the methods that have both. The methods disagree on it if two put it in opposite orders, each by more than any stated margin, and it's otherwise too close to tell if one is within that margin. Signs are counted likewise. A percentage is null where the mean size is within the margin. Agreement between methods doesn't show that they're right.", "quantities": [{"quantity": "the level above the valence band, in eV", "methods_and_checks": ["DFT, in supercells of 120 to 224 sites, with the screened hybrid HSE06, r²SCAN with 1/ε∞ of exact exchange (DD-r²SCAN), the middle-range hybrid HISS and plain r²SCAN. Each has its own band edges and its own curves, along the line between the two charges' minima. A small v is a vacancy. HSE06's levels passed their lab check, missing 55 measured ones, mostly in Si, Ge and GaN, by 0.13 eV on average (10% of the gap), while HISS's and r²SCAN's failed it. HSE06's differences within a host missed by 0.14 eV, nearly their own mean size, its only three in oxides were about 0.4 eV too shallow, and no gate oxide or silicon nitride was checked."], "members": [{"member": "(+1/0)", "note": "Its own record has further notes.", "HSE06": 0.66, "DD-r²SCAN": 0.5, "HISS": 0.77, "r²SCAN": 0.3}, {"member": "(0/-1)", "note": "Its own record has further notes.", "HSE06": 0.91, "DD-r²SCAN": 0.9, "HISS": 1.19, "r²SCAN": 0.65}], "agreement": {"margin": 0.03, "all methods": {"on_each_member's_sign": {"agree": 2, "disagree": 0}, "on_each_pair's_order": {"disagree": 0}}, "DD-r²SCAN against HSE06": {"on_each_member's_sign": {"agree": 2, "disagree": 0}, "on_each_pair's_order": {"disagree": 0}, "mean_difference": -0.085, "mean_absolute_difference_as_percent_of_the_mean_size": 10.8, "mean_absolute_difference_in_changes_between_members_as_percent_of_their_mean_size": 60.0}, "HISS against HSE06": {"on_each_member's_sign": {"agree": 2, "disagree": 0}, "on_each_pair's_order": {"disagree": 0}, "mean_difference": 0.195, "mean_absolute_difference_as_percent_of_the_mean_size": 24.8, "mean_absolute_difference_in_changes_between_members_as_percent_of_their_mean_size": 68.0}, "r²SCAN against HSE06": {"on_each_member's_sign": {"agree": 2, "disagree": 0}, "on_each_pair's_order": {"disagree": 0}, "mean_difference": -0.31, "mean_absolute_difference_as_percent_of_the_mean_size": 39.5, "mean_absolute_difference_in_changes_between_members_as_percent_of_their_mean_size": 40.0}}}, {"quantity": "the mean of the two charges' relaxation energies, in eV", "methods_and_checks": ["DFT, in supercells of 120 to 224 sites, with the screened hybrid HSE06, r²SCAN with 1/ε∞ of exact exchange (DD-r²SCAN), the middle-range hybrid HISS and plain r²SCAN. Each has its own band edges and its own curves, along the line between the two charges' minima. A small v is a vacancy. These missed their lab check: 20 in HSE06, mostly in GaN, were too large by 0.17 eV on average (53% of their mean), as an offset and not a factor, though changes within a host were good to 28%."], "members": [{"member": "(+1/0)", "note": "Its own record has further notes. HSE06's, DD-r²SCAN's, HISS's and r²SCAN's rest on an extended curve.", "HSE06": 0.57, "DD-r²SCAN": 0.57, "HISS": 0.75, "r²SCAN": 0.46}, {"member": "(0/-1)", "note": "Its own record has further notes.", "HSE06": 0.14, "DD-r²SCAN": 0.13, "HISS": 0.17, "r²SCAN": 0.11}], "agreement": {"margin": 0.03, "all methods": {"on_each_member's_sign": {"agree": 2, "disagree": 0}, "on_each_pair's_order": {"disagree": 0}}, "DD-r²SCAN against HSE06": {"on_each_member's_sign": {"agree": 2, "disagree": 0}, "on_each_pair's_order": {"disagree": 0}, "mean_difference": -0.005, "mean_absolute_difference_as_percent_of_the_mean_size": 1.4, "mean_absolute_difference_in_changes_between_members_as_percent_of_their_mean_size": 2.3}, "HISS against HSE06": {"on_each_member's_sign": {"agree": 2, "disagree": 0}, "on_each_pair's_order": {"disagree": 0}, "mean_difference": 0.105, "mean_absolute_difference_as_percent_of_the_mean_size": 29.6, "mean_absolute_difference_in_changes_between_members_as_percent_of_their_mean_size": 34.9}, "r²SCAN against HSE06": {"on_each_member's_sign": {"agree": 2, "disagree": 0}, "on_each_pair's_order": {"disagree": 0}, "mean_difference": -0.07, "mean_absolute_difference_as_percent_of_the_mean_size": 19.7, "mean_absolute_difference_in_changes_between_members_as_percent_of_their_mean_size": 18.6}}}, {"quantity": "the classical barrier to capturing an electron, in eV, where the level is in the gap and the curves give one under 2.5", "methods_and_checks": ["DFT, in supercells of 120 to 224 sites, with the screened hybrid HSE06, r²SCAN with 1/ε∞ of exact exchange (DD-r²SCAN), the middle-range hybrid HISS and plain r²SCAN. Each has its own band edges and its own curves, along the line between the two charges' minima. A small v is a vacancy. These missed their lab check: half of 16 in HSE06 were 0.12 to 2.3 eV where the measured activation energy is under 0.09, so a high one doesn't show that the real capture is slow."], "members": [{"member": "(+1/0)", "note": "Its own record has further notes. HSE06's, DD-r²SCAN's, HISS's and r²SCAN's rest on an extended curve.", "HSE06": 0.0, "DD-r²SCAN": 0.02, "HISS": 0.0, "r²SCAN": 0.0}, {"member": "(0/-1)", "note": "Its own record has further notes. r²SCAN's rests on an extended curve.", "HSE06": 0.01, "DD-r²SCAN": 0.03, "HISS": 0.01, "r²SCAN": 0.0}], "agreement": {"margin": 0.03, "all methods": {"on_each_member's_sign": {"agree": 0, "disagree": 0, "too_close_to_tell": 2}, "on_each_pair's_order": {"agree": 0, "disagree": 0}}, "DD-r²SCAN against HSE06": {"on_each_member's_sign": {"agree": 0, "disagree": 0, "too_close_to_tell": 2}, "on_each_pair's_order": {"agree": 0, "disagree": 0}, "mean_difference": 0.02, "mean_absolute_difference_as_percent_of_the_mean_size": null, "mean_absolute_difference_in_changes_between_members_as_percent_of_their_mean_size": null}, "HISS against HSE06": {"on_each_member's_sign": {"agree": 0, "disagree": 0, "too_close_to_tell": 2}, "on_each_pair's_order": {"agree": 0, "disagree": 0}, "mean_difference": 0.0, "mean_absolute_difference_as_percent_of_the_mean_size": null, "mean_absolute_difference_in_changes_between_members_as_percent_of_their_mean_size": null}, "r²SCAN against HSE06": {"on_each_member's_sign": {"agree": 0, "disagree": 0, "too_close_to_tell": 2}, "on_each_pair's_order": {"agree": 0, "disagree": 0}, "mean_difference": -0.005, "mean_absolute_difference_as_percent_of_the_mean_size": null, "mean_absolute_difference_in_changes_between_members_as_percent_of_their_mean_size": null}}}, {"quantity": "the classical barrier to capturing a hole, in eV, where the level is in the gap and the curves give one under 2.5", "methods_and_checks": ["DFT, in supercells of 120 to 224 sites, with the screened hybrid HSE06, r²SCAN with 1/ε∞ of exact exchange (DD-r²SCAN), the middle-range hybrid HISS and plain r²SCAN. Each has its own band edges and its own curves, along the line between the two charges' minima. A small v is a vacancy. These missed their lab check: half of 16 in HSE06 were 0.12 to 2.3 eV where the measured activation energy is under 0.09, so a high one doesn't show that the real capture is slow."], "members": [{"member": "(+1/0)", "note": "Its own record has further notes.", "HSE06": 0.0, "DD-r²SCAN": 0.01, "HISS": 0.0, "r²SCAN": 0.04}, {"member": "(0/-1)", "note": "Its own record has further notes. HSE06's, DD-r²SCAN's, HISS's and r²SCAN's rest on an extended curve."}]}]}